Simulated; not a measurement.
{"material": "amorphous AlN", "defect": "N vacancy", "method": "These results are calculated by density functional theory, in the hybrid HSE06 unless a key names another functional. The film is modelled by 6 periodic cells, with no surface, which were chosen from 12 for a low energy and a wide gap. First the learned potential PET-MAD-S 1.6 quenched them from the melt at about 100 K/ps, with springs to keep hot anions from pairing. r²SCAN then aged each by keeping whichever of over 100 local disturbances lowered it, and r²SCAN+rVV10 relaxed it to zero stress. Plain r²SCAN then relaxed its atoms once more. Each site is a random N atom of a cell. The film only relaxes about the defect, and isn't melted or annealed with it. The search can move the defect by a bond or more, and to another place at each charge. Our plane-wave PAW DFT code relaxed each charge at fixed volume and spin, first in r²SCAN (500 eV) from distorted starts and from the neighbouring charges' structures, and then in HSE06 (450 eV) from the best of those, at the k-point (¼, ¼, ¼), with Γ too for the band edges. Spin–orbit coupling and zero-point motion are left out. Charged cells have Kumagai and Oba's correction, and vertical levels that of Gake et al., both in our own code, with the film's dielectric constants from perturbation theory in r²SCAN, at Γ in one to three of its cells.", "known_error": "In our tests, mostly on vacancies, H and main-group guests in oxides and nitrides, a site's thermodynamic level in HSE06 moved by 0.05 eV in VASP at the same structures (root mean square), by 0.2 in a cell four times as large, and by 0.2 with 60% more starts, which moved a mean of six sites by 0.1. Most hardly moved, and a few by 1 eV or more. Those starts moved HSE06's vertical levels by 0.4 eV, and formation energies in both HSE06 and r²SCAN by 0.2, apart from two sites in Si₃N₄. Where we compared them, HSE06's gaps of such cells lay from about 1.5 eV under measured ones (SiO₂ and AlN) to about 1 over (Nb₂O₅), so whether a level near an edge is in a real film's gap isn't settled.", "check_against_measurements": "We found no measured level of an identified defect in an amorphous nitride. In HSE06, eleven vertical levels in amorphous oxides were 0.9 eV from measured absorption, photoemission and detrapping energies (root mean square), which misses our bar of 0.6, though an absorption also has the attraction that these leave out. The error in a change was 1.2 eV, against 2.1 for predicting none. HSE06's thermodynamic levels in two silicate glasses failed against redox potentials in melts: under 80% of pairs were in order, and changes were worse than predicting none. A melt compensates each charge and these cells don't, and the errors follow the defect's charge, by about 1 eV for each unit.", "definitions": "A level is the Fermi level at which two relaxed charges are equal in energy, whatever barrier lies between them. A vertical level keeps the atoms of its first charge, and has no attraction between electron and hole. Each method's edges are its own highest filled and lowest empty levels of the same cell with nothing added. They can be tail states, and they and the film's own traps can lie on the miscoordinated atoms that a fast quench leaves. U is the level at which a charge gains an electron less that at which it loses one. It is given only at sites where every carrier is on or beside the defect, so its mean needn't be the difference of the mean levels. A carrier counts as spread if under about half of it lies in a sphere of 15 atoms' volume. So small a cell can't hold a shallow, hydrogen-like state. A state with no unpaired electron is spin-restricted. Each method has its own state of each charge, which is the lowest that it found, except that one with a spread carrier has to be 0.7 eV lower to count, and one with a carrier trapped elsewhere 0.5 eV. Charges that weren't tried can be lower, as the film itself can trap further carriers. A bond is any contact within 0.45 Å of the covalent radii's sum that no third atom bridges at over 80°. Formation energies have the Fermi level at the method's own valence edge, and exchange atoms with N₂ molecules. They leave out what the glass itself gained, where undoing the defect shows a gain. That as first relaxed is of the vacancy where it was made, with no search. An atom's spin or share is that in its Voronoi cell.", "charges_tried": ["+3", "+2", "+1", "0", "−1"], "site": "4 of 6", "place_angstrom": [10.2, 10.01, 9.45], "bonds_of_the_N_that_was_there_in_r2scan": "Al at 1.81, Al at 1.84, Al at 1.84, Al at 2.31 Å", "the_host_cells_atoms_by_number_of_bonds_in_r2scan": {"Al": {"3": 1, "4": 46, "5": 7}, "N": {"3": 2, "4": 48, "5": 4}}, "structure_before_relaxing_made_from_the_r2scan_host": {"lattice_angstrom": [[10.64, 0.032, 0.076], [0.032, 10.43, -0.013], [0.077, -0.012, 10.576]], "positions_angstrom": {"Al1": [0.08, 3.07, 1.51], "Al2": [3.07, 3.38, 2.06], "Al3": [7.61, 7.32, 9.14], "Al4": [1.9, 0.42, 2.37], "Al5": [6.91, 9.7, 7.5], "Al6": [1.07, 4.01, 9.24], "Al7": [3.05, 5.89, 10.3], "Al8": [10.5, 1.34, 9.67], "Al9": [6.31, 9.8, 10.33], "Al10": [8.02, 2.43, 0.24], "Al11": [1.27, 5.25, 1.97], "Al12": [1.9, 6.52, 4.48], "Al13": [4.07, 3.33, 9.37], "Al14": [9.0, 4.56, 8.73], "Al15": [5.57, 10.04, 2.49], "Al16": [0.2, 6.33, 6.88], "Al17": [3.34, 9.03, 0.44], "Al18": [6.84, 1.03, 5.59], "Al19": [6.19, 1.98, 8.67], "Al20": [9.83, 1.32, 5.18], "Al21": [0.32, 9.42, 4.92], "Al22": [7.14, 7.57, 1.67], "Al23": [8.48, 9.58, 3.5], "Al24": [8.55, 4.41, 5.58], "Al25": [6.03, 8.56, 4.52], "Al26": [3.07, 5.5, 7.19], "Al27": [9.64, 6.77, 3.81], "Al28": [3.93, 2.73, 6.53], "Al29": [3.9, 0.07, 8.43], "Al30": [5.58, 2.26, 0.91], "Al31": [10.1, 0.77, 2.19], "Al32": [7.27, 4.97, 2.44], "Al33": [9.98, 9.31, 7.76], "Al34": [0.58, 8.18, 1.86], "Al35": [7.62, 2.28, 3.06], "Al36": [5.61, 3.94, 4.78], "Al37": [4.65, 7.67, 8.6], "Al38": [6.13, 4.9, 7.8], "Al39": [1.31, 8.48, 9.44], "Al40": [6.55, 5.11, 10.47], "Al41": [1.56, 1.09, 7.09], "Al42": [4.76, 6.52, 5.56], "Al43": [9.36, 9.02, 0.22], "Al44": [3.12, 8.49, 3.56], "Al45": [0.72, 3.85, 6.39], "Al46": [4.42, 5.67, 2.53], "Al47": [8.21, 7.48, 5.93], "Al48": [4.45, 10.44, 5.56], "Al49": [2.36, 1.4, 10.29], "Al50": [4.65, 2.03, 3.53], "Al51": [9.65, 6.08, 0.57], "Al52": [1.67, 2.32, 4.13], "Al53": [2.36, 8.47, 6.65], "Al54": [8.63, 2.49, 7.47], "N55": [3.01, 5.25, 1.38], "N56": [9.71, 9.47, 2.03], "N57": [10.6, 0.18, 6.51], "N58": [4.95, 9.48, 0.95], "N59": [7.79, 4.22, 7.28], "N60": [4.72, 4.62, 6.38], "N61": [1.64, 5.47, 5.97], "N62": [10.68, 4.83, 8.02], "N63": [0.83, 1.36, 0.94], "N64": [3.75, 7.24, 6.98], "N65": [3.74, 6.7, 3.94], "N66": [1.8, 8.37, 4.89], "N67": [5.96, 6.11, 1.59], "N68": [8.29, 8.37, 7.62], "N69": [3.0, 1.65, 3.05], "N70": [4.53, 3.91, 3.27], "N71": [0.29, 4.58, 0.42], "N72": [9.78, 2.97, 5.95], "N73": [6.18, 9.81, 5.86], "N74": [5.14, 1.95, 5.31], "N75": [9.07, 2.22, 1.83], "N76": [2.22, 9.07, 2.0], "N77": [7.67, 8.48, 10.61], "N78": [9.43, 6.05, 5.59], "N79": [1.22, 3.64, 2.88], "N80": [6.49, 6.97, 5.33], "N81": [6.93, 3.66, 1.12], "N82": [2.08, 2.57, 5.98], "N83": [2.85, 4.7, 8.9], "N84": [5.98, 6.44, 8.87], "N85": [4.34, 1.9, 8.16], "N86": [7.38, 3.95, 4.11], "N87": [0.79, 7.99, 7.64], "N88": [1.35, 2.11, 8.81], "N89": [9.18, 2.68, 9.31], "N90": [6.01, 1.41, 2.54], "N91": [8.37, 5.76, 9.91], "N92": [7.35, 1.2, 7.38], "N93": [0.72, 6.65, 3.0], "N94": [8.64, 6.3, 2.25], "N95": [5.84, 3.79, 9.25], "N96": [2.64, 10.11, 9.72], "N97": [5.47, 9.42, 8.65], "N98": [0.48, 0.73, 3.77], "N99": [3.13, 7.59, 9.82], "N100": [10.71, 7.64, 0.24], "N101": [6.7, 1.21, 10.29], "N102": [3.04, 10.24, 6.79], "N103": [3.68, 2.52, 0.43], "N104": [9.35, 8.5, 4.69], "N105": [8.22, 0.94, 4.32], "N106": [6.93, 8.87, 2.96], "N107": [4.47, 9.58, 3.95]}}, "gap_in_hse06_ev": 3.6, "gap_in_r2scan_ev": 2.86, "levels": [{"charges": "+3/+2", "above_valence_edge_in_hse06_ev": 1.35, "below_conduction_edge_in_hse06_ev": 2.26, "above_valence_edge_in_r2scan_ev": 0.65}, {"charges": "+2/+1", "above_valence_edge_in_hse06_ev": 1.01, "below_conduction_edge_in_hse06_ev": 2.59, "above_valence_edge_in_r2scan_ev": 0.48}, {"charges": "+1/0", "above_valence_edge_in_hse06_ev": 2.76, "below_conduction_edge_in_hse06_ev": 0.84, "above_valence_edge_in_r2scan_ev": 2.11}, {"charges": "0/−1", "above_valence_edge_in_hse06_ev": 2.77, "below_conduction_edge_in_hse06_ev": 0.83, "above_valence_edge_in_r2scan_ev": 2.21}, {"charges": "+3/+1", "above_valence_edge_in_hse06_ev": 1.18, "below_conduction_edge_in_hse06_ev": 2.42, "above_valence_edge_in_r2scan_ev": 0.56}], "vertical_levels": [{"from_charge": "+3", "to_charge": "+2", "above_valence_edge_in_hse06_ev": 2.86, "below_conduction_edge_in_hse06_ev": 0.74}, {"from_charge": "+2", "to_charge": "+3", "above_valence_edge_in_hse06_ev": -0.34, "below_conduction_edge_in_hse06_ev": 3.94, "notes_on_hse06": ["Here it lies within the valence band."]}, {"from_charge": "+2", "to_charge": "+1", "above_valence_edge_in_hse06_ev": 2.17, "below_conduction_edge_in_hse06_ev": 1.43}, {"from_charge": "+1", "to_charge": "+2", "above_valence_edge_in_hse06_ev": -0.41, "below_conduction_edge_in_hse06_ev": 4.02, "notes_on_hse06": ["Here it lies within the valence band."]}, {"from_charge": "+1", "to_charge": "0", "above_valence_edge_in_hse06_ev": 3.83, "below_conduction_edge_in_hse06_ev": -0.22, "notes_on_hse06": ["Here it lies within the conduction band."]}, {"from_charge": "0", "to_charge": "+1", "above_valence_edge_in_hse06_ev": 1.66, "below_conduction_edge_in_hse06_ev": 1.94}, {"from_charge": "0", "to_charge": "−1", "above_valence_edge_in_hse06_ev": 3.88, "below_conduction_edge_in_hse06_ev": -0.27, "notes_on_hse06": ["Here it lies within the conduction band."]}, {"from_charge": "−1", "to_charge": "0", "above_valence_edge_in_hse06_ev": 1.78, "below_conduction_edge_in_hse06_ev": 1.82}], "u_by_charge_in_hse06_ev": {"+2": -0.33, "+1": 1.75, "0": 0.01}, "neutral_formation_energy_as_first_relaxed_in_hse06_ev": 4.29, "neutral_formation_energy_as_first_relaxed_in_r2scan_ev": 4.52, "states_in_hse06": [{"charge": "+3", "unpaired_electrons": 0, "lowest_of_the_charges_tried_at_fermi_levels": "below 1.18 eV", "formation_energy_in_hse06_ev": -0.88, "formation_energy_in_r2scan_ev": 1.2, "correction_included_in_hse06_ev": 0.99, "N_atoms_that_moved_over_1.2_angstrom_and_may_have_moved_the_defect": 1, "unpaired_electrons_tried_in_either_method": [0], "starts": {"HSE06": 1, "r²SCAN": 14}, "largest_force_ev_per_angstrom": 0.012, "relaxed_positions_of_atoms_that_moved_over_0.15_angstrom": {"Al1": [-0.51, 3.81, 1.87], "Al4": [2.33, 0.19, 3.04], "Al8": [10.34, 1.38, 9.33], "Al13": [4.15, 3.47, 9.37], "Al18": [6.81, 1.01, 5.44], "Al22": [6.45, 7.91, 1.38], "Al23": [8.45, 9.46, 3.42], "Al25": [6.18, 8.36, 4.56], "Al27": [9.79, 6.57, 3.81], "Al31": [9.98, 0.85, 2.56], "Al49": [2.64, 1.51, 9.99], "Al52": [1.59, 2.47, 4.08], "Al54": [8.49, 2.53, 7.38], "N58": [5.07, 9.2, 0.97], "N63": [-0.53, -0.42, -1.17], "N69": [2.9, 1.85, 2.95], "N73": [6.09, 9.76, 5.7], "N75": [9.18, 2.24, 1.73], "N79": [1.09, 3.78, 2.88], "N80": [6.57, 6.83, 5.41], "N89": [9.05, 2.67, 9.19], "N93": [0.85, 6.75, 3.0], "N94": [9.11, 5.53, 2.33], "N104": [9.32, 8.38, 4.61], "N105": [8.31, 0.89, 4.17], "N107": [4.05, 9.93, 3.79]}}, {"charge": "+2", "unpaired_electrons": 1, "carriers": "on or beside the defect", "formation_energy_in_hse06_ev": 0.47, "formation_energy_in_r2scan_ev": 1.84, "correction_included_in_hse06_ev": 0.46, "N_atoms_that_moved_over_1.2_angstrom_and_may_have_moved_the_defect": 1, "atoms_with_most_spin": [{"atom": "Al31", "spin": 0.29, "from_where_the_vacancy_was_made_angstrom": 3.6, "bonds": "N at 1.82, N at 1.85, N at 1.92 Å"}, {"atom": "Al49", "spin": 0.26, "from_where_the_vacancy_was_made_angstrom": 3.5, "bonds": "N at 1.80, N at 1.90, N at 1.91 Å"}], "unpaired_electrons_tried_in_either_method": [1], "starts": {"HSE06": 1, "r²SCAN": 32}, "largest_force_ev_per_angstrom": 0.021, "relaxed_positions_of_atoms_that_moved_over_0.15_angstrom": {"Al1": [-0.51, 3.8, 1.88], "Al4": [2.36, 0.19, 3.03], "Al8": [10.35, 1.38, 9.4], "Al22": [6.48, 7.92, 1.41], "Al25": [6.25, 8.42, 4.56], "Al27": [9.78, 6.59, 3.8], "Al31": [10.37, 0.88, 2.19], "Al52": [1.6, 2.46, 4.09], "N56": [9.78, 9.6, 2.0], "N58": [5.09, 9.2, 0.99], "N63": [-0.55, -0.41, -1.19], "N69": [2.94, 1.85, 3.0], "N73": [6.06, 9.76, 5.75], "N79": [1.1, 3.76, 2.88], "N80": [6.59, 6.87, 5.38], "N93": [0.85, 6.74, 3.0], "N94": [9.11, 5.53, 2.32], "N107": [4.08, 9.93, 3.81]}}, {"charge": "+1", "unpaired_electrons": 0, "carriers": "on or beside the defect", "lowest_of_the_charges_tried_at_fermi_levels": "above 1.18 eV and below 2.76 eV", "formation_energy_in_hse06_ev": 1.48, "formation_energy_in_r2scan_ev": 2.32, "correction_included_in_hse06_ev": 0.1, "N_atoms_that_moved_over_1.2_angstrom_and_may_have_moved_the_defect": 1, "unpaired_electrons_tried_in_either_method": [0, 2], "starts": {"HSE06": 1, "r²SCAN": 48}, "largest_force_ev_per_angstrom": 0.012, "relaxed_positions_of_atoms_that_moved_over_0.15_angstrom": {"Al1": [-0.51, 3.8, 1.89], "Al4": [2.0, 0.36, 2.52], "Al8": [10.31, 1.4, 9.36], "Al22": [6.51, 7.92, 1.42], "Al27": [9.77, 6.62, 3.81], "Al31": [10.32, 0.91, 2.07], "Al49": [2.2, 1.32, 10.47], "N56": [9.79, 9.6, 1.98], "N58": [5.11, 9.19, 0.99], "N63": [-0.62, -0.39, -1.2], "N89": [9.05, 2.72, 9.23], "N94": [9.1, 5.53, 2.34]}}, {"charge": "0", "unpaired_electrons": 1, "carriers": "on or beside the defect", "lowest_of_the_charges_tried_at_fermi_levels": "above 2.76 eV and below 2.77 eV", "formation_energy_in_hse06_ev": 4.24, "formation_energy_in_r2scan_ev": 4.43, "N_atoms_that_moved_over_1.2_angstrom_and_may_have_moved_the_defect": 1, "shortest_new_or_shortened_unbridged_contacts_between_the_films_cations": ["Al8–Al31 at 2.83 Å"], "atoms_with_most_spin": [{"atom": "Al8", "spin": 0.28, "from_where_the_vacancy_was_made_angstrom": 1.8, "bonds": "N at 1.83, N at 1.87, N at 1.90, Al at 2.83 Å"}, {"atom": "Al31", "spin": 0.15, "from_where_the_vacancy_was_made_angstrom": 3.3, "bonds": "N at 1.85, N at 1.86, N at 2.19, Al at 2.48, Al at 2.83 Å"}, {"atom": "Al4", "spin": 0.11, "from_where_the_vacancy_was_made_angstrom": 4.5, "bonds": "N at 1.78, N at 1.85, N at 1.97, Al at 2.48, Al at 2.77 Å"}], "unpaired_electrons_tried_in_either_method": [1], "starts": {"HSE06": 2, "r²SCAN": 46}, "largest_force_ev_per_angstrom": 0.016, "relaxed_positions_of_atoms_that_moved_over_0.15_angstrom": {"Al1": [-0.51, 3.82, 1.94], "Al4": [1.97, 0.37, 2.5], "Al8": [10.33, 1.33, 9.59], "Al22": [6.53, 7.93, 1.42], "Al23": [8.58, 9.62, 3.38], "Al27": [9.78, 6.63, 3.8], "Al31": [10.31, 0.96, 1.82], "Al49": [2.21, 1.33, 10.49], "N56": [9.81, 9.62, 1.95], "N58": [5.11, 9.2, 0.99], "N63": [-0.48, -0.5, -1.27], "N94": [9.1, 5.55, 2.34], "N104": [9.4, 8.45, 4.56]}}, {"charge": "−1", "unpaired_electrons": 0, "carriers": "on or beside the defect", "lowest_of_the_charges_tried_at_fermi_levels": "above 2.77 eV", "formation_energy_in_hse06_ev": 7.01, "formation_energy_in_r2scan_ev": 6.65, "correction_included_in_hse06_ev": 0.22, "shortest_new_or_shortened_unbridged_contacts_between_the_films_cations": ["Al8–Al31 at 2.59 Å", "Al8–Al33 at 2.78 Å", "Al8–Al43 at 2.84 Å"], "unpaired_electrons_tried_in_either_method": [0], "starts": {"HSE06": 1, "r²SCAN": 31}, "largest_force_ev_per_angstrom": 0.029, "relaxed_positions_of_atoms_that_moved_over_0.15_angstrom": {"Al1": [0.12, 3.04, 1.66], "Al4": [1.77, 0.44, 2.52], "Al8": [10.15, 1.12, 9.45], "Al31": [9.94, 0.75, 1.43], "Al39": [1.47, 8.3, 9.41], "N63": [0.98, 1.43, 1.14], "N88": [1.17, 1.99, 8.86], "N89": [9.06, 2.71, 9.2], "N98": [0.59, 0.72, 3.98]}}]}